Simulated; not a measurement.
{"formula": "Y2Mo2O7", "space_group": "I4_1/a", "property": "dielectric response", "method": {"name": "PBEsol+U (U = 4.38 eV on Mo) perturbation theory, at 0 K, in its magnetic order", "program": "dft", "known_error": "In our tests of PBEsol on magnetic insulators, nearly all with a U, the electronic permittivity was typically 17% above the measured one (17 crystals, whose mean errors ran from 5 to 40%), and the static one typically 15% off, mostly too high, and at worst by about 43% (19, many measured at room temperature), but no tested crystal had a moment on a 4d or 5d metal."}, "notes": ["The indices and the reflectance, at normal incidence, hold well below the gap and above the vibrations, and the polarisability is by Clausius and Mossotti's relation. A single permittivity is a mean over directions, and the single index and the reflectance follow from the mean electronic permittivity. The principal indices are listed lowest first, and the birefringence is their spread.", "Tensors have x along a and y in the plane of a and b, and a Born tensor is that of the atom at its site's listed position, with a row for each direction of the field. An element's sites are numbered in the structure's order.", "The listed frequencies are harmonic, at Γ and transverse, with each degenerate set given once. Stability away from Γ wasn't calculated.", "The remaining notes are on the crystal's structure and ground state.", "The gap in r²SCAN+U may be too narrow, but a U on Mo or W can also open a gap in a crystal that is really a metal.", "r²SCAN+U can choose the wrong magnetic order, or give one to a crystal that really has none.", "With a U, an order of the d orbitals can distort a crystal far more than it really does."], "caution": "Some of these results are doubtful; see the notes after them.", "values": {"static_permittivity": 29.4, "electronic_permittivity": 6.01, "ionic_permittivity": 23.4, "refractive_index": 2.45, "principal_refractive_indices": [2.445, 2.455, 2.455], "birefringence": 0.009, "reflectance_below_the_gap": 0.177, "electronic_polarisability_Å3_per_formula_unit": 20.1, "static_permittivity_tensor": [[27.8, 0, 0], [0, 27.8, 0], [0, 0, 32.4]], "electronic_permittivity_tensor": [[6.02, 0, 0], [0, 6.02, 0], [0, 0, 5.98]], "born_charges_e": [{"site": "Y", "mean": 3.95, "tensor": [[3.95, 0.06, -0.2], [-0.15, 3.96, 0.04], [0.18, 0.05, 3.93]]}, {"site": "Mo", "mean": 5.3, "tensor": [[5.76, -0.34, -0.68], [-0.14, 4.98, -1.0], [-0.79, -0.89, 5.17]]}, {"site": "O1", "mean": -2.64, "tensor": [[-2.65, -0.04, 0], [0.04, -2.65, 0], [0, 0, -2.62]]}, {"site": "O2", "mean": -2.66, "tensor": [[-1.73, 0.1, 0], [-0.36, -4.16, 0], [0, 0, -2.09]]}, {"site": "O3", "mean": -2.63, "tensor": [[-2.26, -0.47, -0.68], [-0.26, -2.79, -0.94], [-0.54, -1.02, -2.85]]}], "infrared_active_frequencies_cm-1": [67, 96, 119, 122, 151, 165, 175, 176, 229, 248, 261, 276, 316, 368, 382, 436, 452, 468, 536, 545, 610], "permittivity_that_each_adds": [2.94, 4.49, 3.63, 0.95, 0.81, 0.61, 0.28, 0.02, 1.6, 0.3, 0.19, 0.0, 0.69, 1.63, 2.41, 0.1, 1.03, 0.23, 0.95, 0.47, 0.01], "other_optical_frequencies_cm-1": [72, 108, 160, 197, 215, 243, 271, 299, 315, 320, 324, 345, 356, 390, 393, 404, 451, 498, 531, 531, 570, 605, 608, 735, 736], "highest_polar_longitudinal_frequency_cm-1": 687}, "structure": {"origin_choice": 2, "cell": {"a": 7.288, "c": 10.278}, "sites": [["Y", "8c", 0, 0, 0], ["Mo", "8d", 0, 0, 0.5], ["O", "4a", 0, 0.25, 0.125], ["O", "8e", 0, 0.25, 0.413], ["O", "16f", 0.2102, 0.0337, 0.6334]], "relaxed_in": "r²SCAN+U (U = 2.7 eV on Mo)", "starting_structure": "a measured one from the Crystallography Open Database"}, "ground_state": {"method": "r²SCAN+U", "program": "dft", "energy_above_hull_meV_per_atom": 0, "magnetic_order": "ferromagnetic"}, "notes_on_the_results": {"notes": ["Perturbation theory here doesn't take r²SCAN+U with spin, so the crystal was relaxed again in PBEsol+U, with a U of 4.38 eV on Mo. These results are for that crystal, and the structure that is given is the one from which it began. The new cell is 1.4% smaller, and its gap on the k-mesh is 0.99 eV.", "Of the 23.4 that the ions add to the mean permittivity, 4.49 comes from the vibration at 96 cm⁻¹ (kinetic energy 77% Y, 13% O and 10% Mo), 3.63 from that at 119 cm⁻¹ (56% Y, 31% Mo and 12% O) and 2.94 from that at 67 cm⁻¹ (94% Y). The polar vibrations' mean frequency, weighted by what each adds and taken over inverse squares, is 120 cm⁻¹.", "The lowest optical vibration's kinetic energy is 94% Y, and the highest one's 100% O.", "With so narrow a gap the electronic permittivity can be far off.", "The structure's symmetry forbids piezoelectricity.", "The remaining notes are on the crystal's structure and ground state.", "The crystal's relaxation began in space group Fd-3m with 22 atoms in the primitive cell, and didn't keep that symmetry."]}, "run_times": {"this_property": ["PBEsol+U single point, 4 runs (22 atoms, spin-polarised): from 17 s (3×3×3 k-mesh, light settings) to 48 s (4×4×4 k-mesh) on 4 vCPUs (Intel Xeon), summing to 2.1 min.", "PBEsol+U single point (22 atoms, 6×6×6 k-mesh, spin-polarised): 24 s on 16 vCPUs (Intel Xeon).", "PBEsol+U search for the lowest filling of the orbitals, 2 runs (22 atoms, 2×2×2 k-mesh, spin-polarised, light settings): 9 to 81 s each on 4 vCPUs (Intel Xeon).", "PBEsol+U relaxation, 3 runs (22 atoms, spin-polarised): from 12 s (4×4×4 k-mesh, 2 steps) to 84 s (4×4×4 k-mesh, 9 steps) on 16 vCPUs, summing to 2.3 min.", "PBEsol+U single point with band energies, 3 runs (22 atoms, 5×5×5 k-mesh, spin-polarised): from 14 s (bands at 83 k-points) to 18 s (bands at 17 k-points) on 16 vCPUs, summing to 48 s.", "PBEsol+U DFPT Γ-point phonons, permittivity and Born charges with their ground state (22 atoms, 108 k-points, 192-point k-mesh for the field's response in a reduced basis, spin-polarised): 17 min on 16 vCPUs (AMD EPYC).", "Together these used 5.7 vCPU-hours."]}}